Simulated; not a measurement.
{"formula": "MgCd3Te4", "space_group": "P-43m", "property": "point defect", "of": {"defect": "interstitial Te"}, "method": {"name": "HSE06 supercell at one k-point, with the atoms held where r²SCAN+rVV10 left them after a search in PBEsol, and corrected for its size", "program": "VASP 6.6.1, with our DFT code for the band gap and the permittivities, and pydefect 0.10.1 for the correction", "known_error": "This sort of defect wasn't checked systematically, but donors' levels deeper than 0.1 eV were 0.3 eV from measured ones on average, and anion vacancies' 0.5 eV."}, "notes": ["Charges from +4 to −2 were calculated, in a supercell of 48 atoms whose images lie 11.3 Å apart. There, at one mean-value k-point, away from Γ, VASP relaxed 24 defect structures with PBEsol, and then, with r²SCAN+rVV10, the best at each charge that the defect held. A relaxation stops, often at its first step in the second functional, once it is predicted to gain under 4 meV more in the first or 8 meV in the second, and that gain is counted. One that runs out of steps may have up to 50 meV left. The size correction (after Kumagai and Oba) uses a static permittivity of 9.5.", "Only its likeliest places were calculated, so a lower one may have been missed. Only the nearest neighbours are listed, so longer bonds may be left out.", "The remaining notes are on the crystal's structure and ground state.", "The gap in r²SCAN+rVV10 is typically 20 to 30% too narrow, by our tests.", "With spin–orbit coupling a gap in r²SCAN+rVV10 is usually too narrow, so it needn't be nearer the real one than the gap without."], "structure": {"cell": {"a": 6.496}, "sites": [["Mg", "1a", 0, 0, 0], ["Cd", "3c", 0, 0.5, 0.5], ["Te", "4e", 0.2472, 0.2472, 0.2472]], "relaxed_in": "r²SCAN+rVV10", "starting_structure": "an ordered model of a disordered alloy, made by putting other elements into a structure from the Materials Project or the Crystallography Open Database and relaxing it with the learned potential PET-OMat"}, "values": {"host_band_gap_eV": 2.0, "stable_charges": [2, 0], "further_charges_may_be_stable": true, "transition_levels": [{"charges": "+2/0", "above_valence_band_eV": 0.34, "below_conduction_band_eV": 1.66}]}, "ground_state": {"method": "r²SCAN+rVV10", "program": "our DFT code", "energy_above_hull_meV_per_atom": 2, "magnetic_order": "none"}, "repeats": [{"of": "the study of a defect in HSE06", "report": ["Our DFT code repeated one HSE06 run for each charge that counts, on the structure that was picked from VASP's runs, with its own PAW files. Counting from the valence-band top, it has (+2/0) at 0.33 eV (0.34 eV). VASP's values are in brackets. The gap, the step from the supercell's k-point to the true valence-band top and the permittivity weren't repeated. Our DFT code's orbitals weren't examined, so VASP's runs decide which states count.", "VASP finds no acceptor level, and the states that our DFT code repeated give none."], "run_times": {"this_calculation": ["Our DFT code, HSE06 single point, 5 runs (1 k-point): from 98 s (48 atoms) to 4.0 min (49 atoms, spin-polarised, charged cell) on 16 vCPUs, summing to 11 min.", "pydefect, finite-size charge corrections, 3 runs: 2 to 3 s each on 4 vCPUs (AMD EPYC), summing to 8 s.", "Our DFT code, r²SCAN+rVV10 single point with band energies (8 atoms, 5×5×5 k-mesh, bands at 26 k-points): 10 s on 4 vCPUs (AMD EPYC).", "Together these used 3.1 vCPU-hours."]}}], "notes_on_the_results": {"notes": ["VASP then ran HSE06 on four of the defect's structures and on the perfect cell, with the atoms held. Those are the states that were stable in r²SCAN or might become so, and the hybrid hasn't tested any other charge. The valence-band top is the perfect cell's highest level, moved by r²SCAN's step from its k-point to the true top, and the gap of 2.0 eV is HSE06's by our DFT code. These values leave out spin–orbit coupling, which narrows the ground state's gap by 0.26 eV.", "As the Fermi level rises through the gap, the defect's charge goes from +2 to 0. (+2/0) lies 0.34 eV above the valence-band top and 1.66 eV below the conduction-band bottom. It takes more than one electron at once, but there the charge +1 lies 0.02 eV higher, so near that a negative U isn't shown. No negative state was found to be stable in the gap (though the crossing (0/−1) lies only 0.43 eV inside the conduction band).", "Counting from the valence-band top, the study from r²SCAN+rVV10's energies, in the same gap, has (+2/+1) at 0.27 eV; (+1/0) at 0.33 eV.", "At a charge of 0, it has 1 Cd at 2.74 Å, 2 Te at 2.78 to 3.34 Å and 1 Mg at 2.91 Å, and one Te atom has moved 1.3 Å away from it. At a charge of +2, it has 2 Te at 2.81 Å and 1 Cd at 2.86 Å, and one Cd atom has moved 1.6 Å away from it."]}, "run_times": {"this_property": ["Our DFT code, r²SCAN single point, 2 runs (8 atoms): 6 s (32 k-points) and 10 s (128 k-points) on 4 vCPUs (AMD EPYC).", "Our DFT code, r²SCAN single point with band energies, 3 runs (8 atoms): from 8 s (32 k-points, bands at 8 k-points) to 9 s (32 k-points, bands at 19 k-points) on 4 vCPUs (AMD EPYC), summing to 25 s.", "Our DFT code, HSE06 single point with band energies (8 atoms, 32 k-points, bands at 1 k-point): 18 s on 16 vCPUs (AMD EPYC).", "Our DFT code, r²SCAN DFPT Γ-point phonons, permittivity and Born charges with their ground state (8 atoms, 54 k-points, 54-point k-mesh for the density and further k-points of its own for the field's response): 40 s on 16 vCPUs (AMD EPYC).", "pydefect, finite-size charge corrections, 28 runs: 2 to 3 s each on 4 vCPUs, summing to 58 s.", "Its runs, timed or not, include those on the perfect crystal, and the semilocal search for the defect's structures."]}}